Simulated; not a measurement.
{"formula": "IrSn2", "space_group": "Fm-3m", "property": "relaxed structure and ground state", "method": {"name": "BEEF-vdW", "program": "VASP 6.6.1", "in_general": "The crystal is relaxed with density functional theory in VASP, a plane-wave PAW code, using BEEF-vdW, a nonlocal van der Waals functional that was trained on molecules, solids and surfaces, with spin. DFT starts from a learned potential's guess (PET-MAD or PET-OMat) where that lies near the starting structure, and from the starting structure too where the guess goes far. A few collinear magnetic orders are tried wherever a moment survives, and the relaxation keeps the starting symmetry unless such an order lowers it. All this is at 0 K, for perfectly ordered crystals, without zero-point energy, spin–orbit coupling or a Hubbard U. VASP gives the energies, forces and stresses, and our own optimiser moves the atoms and the cell, with the stress corrected for the finite cutoff."}, "structure": {"cell": {"a": 6.47}, "sites": [["Ir", "4a", 0, 0, 0], ["Sn", "8c", 0.25, 0.25, 0.25]], "relaxed_in": "BEEF-vdW", "starting_structure": "a measured one from the Crystallography Open Database", "before_relaxation": {"space_group": "Fm-3m", "cell": {"a": 6.338}, "sites": [["Ir", "4a", 0, 0, 0], ["Sn", "8c", 0.25, 0.25, 0.25]]}}, "values": {"volume_Å3_per_atom": 22.57, "density_g_per_cm3": 10.54, "formation_energy_eV_per_atom": -0.231, "band_gap_eV": 0.0, "magnetic_order": "none"}, "measured": ["Measured at an unlisted temperature: a = 6.338 Å (Wyckoff, Crystal Structures, volume 1, 1963; COD 9009019). The relaxed volume is 6.4% larger."], "notes_on_the_results": {"notes": ["Relaxed IrSn₂: space group Fm-3m, 3 atoms in the primitive cell, 22.57 Å³ per atom, 10.54 g/cm³", "Neighbours: Ir has 8 Sn at 2.80 Å [cube]. Sn has 4 Ir at 2.80 Å and 6 Sn at 3.23 Å.", "Formation energy: −0.231 eV per atom, from fcc Ir (space group Fm-3m) and grey Sn (space group Fd-3m).", "Magnetism: no moments. No lower state came from starting with parallel spins.", "Band gap (BEEF-vdW): none, so it is a metal. The density of states at the Fermi level, averaged over about 0.1 eV, is 0.50 per eV per atom."]}, "run_times": {"this_calculation": ["VASP, BEEF-vdW single point, 3 runs (3 atoms, light settings): from 33 s (4×4×4 k-mesh, spin-polarised) to 51 s (7×7×7 k-mesh) on 16 vCPUs (AMD EPYC), summing to 2.1 min.", "The learned potential PET-OMat, finite-difference Hessian to precondition DFT's relaxation, 2 runs (3 atoms): 7 s each on 4 vCPUs (Intel Xeon).", "VASP, BEEF-vdW relaxation, 2 runs (3 atoms, 3 steps): 61 s (7×7×7 k-mesh) and 2.2 min (12×12×12 k-mesh) on 16 vCPUs (AMD EPYC).", "VASP, BEEF-vdW single point with band energies (3 atoms, 9×9×9 k-mesh, bands at 72 k-points): 31 s on 16 vCPUs (Intel Xeon).", "Together these used 94 vCPU-minutes."]}}